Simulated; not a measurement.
{"formula": "MnNiPt3", "space_group": "Cmcm", "property": "electric field gradients and quadrupole couplings", "method": {"name": "r²SCAN", "program": "our DFT code", "known_error": "These runs use our DFT code's usual PAW data, as the ground state did."}, "notes": ["The gradients are for atoms at rest. Vzz is the tensor's principal value of largest size. A coupling is the size of eQVzz/h, for the isotope's tabulated quadrupole moment Q (Stone, IAEA, INDC(NDS)-0833, 2021). A site's number counts its element's sites in the structure's order.", "Spin–orbit coupling is left out, which can move the gradients at and beside Pt. In our tests it moved some heavy elements' by next to nothing, and Bi's in Bi₂Se₃ by over half.", "The gradients are those of the magnetic state, whose order, uneven filling of the orbitals or slight distortion can give a site a gradient or an asymmetry that the structure's symmetry forbids. Where it makes a site's atoms differ, the largest is given. An NQR line leaves out the hyperfine field of that order, which would split it.", "The remaining notes are on the crystal's structure and ground state.", "r²SCAN can give a metal moments that are too large, or that the real one lacks, and can choose the wrong order."], "caution": "Some of these results are doubtful; see the notes after them.", "structure": {"cell": {"a": 3.879, "b": 18.789, "c": 3.88}, "sites": [["Mn", "4c", 0, 0.1521, 0.25], ["Ni", "4c", 0, 0.3483, 0.25], ["Pt", "4c", 0, 0.5543, 0.25], ["Pt", "4c", 0, 0.7503, 0.25], ["Pt", "4c", 0, 0.9433, 0.25]], "relaxed_in": "r²SCAN", "starting_structure": "a calculated one from the Alexandria database"}, "values": {"sites": {"Mn": {"Vzz_1e21_V_per_m2": -1.87, "asymmetry": 0.4, "isotope": "55Mn", "quadrupole_coupling_size_MHz": 15.0, "highest_NQR_line_MHz": 4.36}, "Ni": {"Vzz_1e21_V_per_m2": 6.12, "asymmetry": 0.0, "isotope": "61Ni", "quadrupole_coupling_size_MHz": 24.0, "highest_NQR_line_MHz": 12.0}, "Pt1": {"Vzz_1e21_V_per_m2": 4.07, "asymmetry": 0.43, "Vzz_axis": "along b"}, "Pt2": {"Vzz_1e21_V_per_m2": 11.6, "asymmetry": 0.03, "Vzz_axis": "along b"}, "Pt3": {"Vzz_1e21_V_per_m2": 3.4, "asymmetry": 0.83, "Vzz_axis": "along b"}}}, "ground_state": {"method": "r²SCAN", "program": "our DFT code", "energy_above_hull_meV_per_atom": 20, "magnetic_order": "antiferromagnetic"}, "notes_on_the_results": {"notes": ["By Löwdin's projections in our DFT code, Pt1's d orbitals hold 9.02 electrons, and dxy + dx²−y² − (dxz + dyz)/2 − dz² is −0.05, with z along the axis of Vzz; Pt2's d orbitals hold 9.06 electrons, and dxy + dx²−y² − (dxz + dyz)/2 − dz² is −0.07, with z along the axis of Vzz; Pt3's d orbitals hold 9.04 electrons, and dxy + dx²−y² − (dxz + dyz)/2 − dz² is −0.07, with z along the axis of Vzz. These counts move charge from anions to cations, so they compare only between sites with like neighbours, and to about 0.03 electron. A positive imbalance makes Vzz more positive, but uneven p orbitals, which aren't counted, often outweigh it.", "The gradient at Pt1, Pt2 and Pt3 is what is left of large parts that cancel.", "The gradient at Ni is less sure than the known error says. In our repeats of gradients over 0.3 × 10²¹ V/m² that passed our other checks, our DFT code's and VASP's sizes differed by over a quarter at 17 of 48 sites of Ni, against 4% of the sites of most other elements.", "At Mn and Ni, a coarser mesh of k-points may change the gradient by up to a quarter, or by 0.04 × 10²¹ V/m² where it is small.", "We haven't compared a gradient at Pt1, Pt2 and Pt3 with measurement, so the known error doesn't cover it.", "Where the asymmetry is near 1, Vzz's sign and axis say little."]}, "run_times": {"this_property": ["Our DFT code, r²SCAN single point with electric field gradients (10 atoms, 2,700 k-points, spin-polarised): 2.2 min on 16 vCPUs (Intel Xeon).", "Our DFT code, r²SCAN single point with electric field gradients on a coarser k-mesh as a check (10 atoms, 1,280 k-points, spin-polarised): 2.6 min on 16 vCPUs (Intel Xeon).", "Our DFT code, r²SCAN single point (10 atoms, 640 k-points, spin-polarised): 83 s on 16 vCPUs (AMD EPYC).", "Together these used 99 vCPU-minutes."]}}